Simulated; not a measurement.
{"property": "binding energies and charge levels of a defect pair", "host": "rock-salt MgO", "formula": "MgO", "space_group": "Fm-3m", "defect": "Li on a site of Mg next to Li on a site of Mg", "symbol": "Li_Mg–Li_Mg", "method": "The defects' values and the gaps are calculated by DFT, and not measured. The main ones are the hybrid HSE06's, with PBE0's and r²SCAN's beside them where those were obtained. The program is the DFT code, a plane-wave PAW code, at 420 eV, with one mean-value k-point in each supercell. In every functional the cell is held at r²SCAN's lattice, and the host's sites and the distances between them are r²SCAN's. At each charge r²SCAN relaxed many starts in the small cell (sites, bonds made or broken, spins and random moves), and the best of those in the main cell. HSE06 then relaxed the best few at the charges that might be stable, with further starts where a carrier might settle on one atom. PBE0, whose gap is wider, relaxed HSE06's lowest states again. Charged cells have Kumagai and Oba's correction (Phys. Rev. B 89, 195205), by our own code, with the static permittivity. Band edges are the perfect crystal's in the same functional, a hybrid's from a coarse mesh plus r²SCAN's change to a fine one, and they aren't shifted to the measured gap. As a check of the size, r²SCAN's lowest structures were relaxed again in the large cell. There is no spin–orbit coupling, dispersion term or vibrational energy. Each run's spin is collinear and fixed. Open shells with no net spin were tried only on dangling bonds in a covalent crystal, or where some moments had turned over by themselves. Holes on separate anions were mostly tried only with parallel spins, so their net spin is undecided.", "known_error": "Against 60 measured levels of pairs, most of them in Si and none a deep one in an oxide, this method's HSE06 missed by 0.09 eV on average and by at most 0.42, so close levels or spins may be in the wrong order, and 14 of the 60 came out metastable or at or beyond a band's edge. Against 18 measured binding energies HSE06 missed by 0.21 eV on average and by at most 0.74, nearly always binding too strongly. Other functionals' values weren't checked against measurements. Levels in wide-gap oxides and nitrides are probably less sure, since they move with the share of exact exchange. The large cell moved about 95% of r²SCAN's levels and bindings by 0.09 eV or less, though it tends to move a layered host's further. Searching 61 defects again, with three times the random moves, found a lower state in HSE06 for 5 of them, by 0.2 to 0.5 eV, and at 7 of 183 stable charges.", "definitions": "The two parts are nearest neighbours of their kinds of site, and an interstitial lies beside its partner or on an atom beside it. A binding energy is the separate parts' energy less the pair's, so it's positive where they attract. At a fixed charge the parts share it in the cheapest way that their counted states allow, which may leave a hole (h⁺) or an electron (e⁻) to the crystal. At a given Fermi level each has its own stable charge, and electrons come and go at that level. A neutral defect is the lowest of its neutral state and its charged ones with their carriers given to the crystal, at the band's edge or self-trapped. Each charge has the lowest sites, shape and spin that were found for it, so a level may join states on unlike sites. Levels are thermodynamic. Stable charges, structures and unlabelled values are HSE06's. A level at or just beyond an edge is of a localised state, and may lie inside the real gap, above all where HSE06's is too narrow. Another functional's values are for the same charges, from its own valence band, and may lie outside its own gap. They're left out where no such state was obtained in it, or its lowest isn't counted. A state isn't counted if a carrier has over 30% of its weight spread on the far half of the atoms, so shallow, hydrogen-like levels are missing, and such a donor or acceptor shows as charged across the gap. Nor is one in which the host breaks down at an extreme charge, by joining its anions with more holes than the parts bring or by further atoms leaving their sites, though most that have a milder charge's shape do count, as do most pairs with v_O at +2. Such states weren't searched in full. A state's energy is its cell's less the perfect cell's, with its electrons exchanged at the valence band's top and no reservoir for its atoms. Its nearest atoms are in Å from its middle. An atom's moment is the spin in its share of the cell, which can be a neighbour's dangling bond's. A small v is a vacancy.", "notes_with_values_in_HSE06_unless_they_name_another_method": [], "band_gap_eV": {"HSE06": 6.54, "PBE0": 7.28, "r2SCAN": 5.68}, "binding_energies": {"at_fixed_charge": [{"reaction": "Li_Mg(0) + Li_Mg(0) → Li_Mg–Li_Mg(0)", "binding_eV": {"HSE06": 0.39, "PBE0": 0.4}}, {"reaction": "Li_Mg(-1) + Li_Mg(0) → Li_Mg–Li_Mg(-1)", "binding_eV": {"HSE06": 0.17, "PBE0": 0.18}}, {"reaction": "Li_Mg(-1) + Li_Mg(-1) → Li_Mg–Li_Mg(-2)", "binding_eV": {"HSE06": -0.48, "PBE0": -0.48, "r2SCAN": -0.49, "r2SCAN_in_the_large_cell": -0.47}}], "by_fermi_level_in_HSE06": [{"fermi_level": "the valence band's top", "reaction": "Li_Mg(+1) + Li_Mg(+1) + 2 e⁻ → Li_Mg–Li_Mg(0)", "binding_eV": {"HSE06": 0.33}}, {"fermi_level": "mid-gap", "reaction": "Li_Mg(-1) + Li_Mg(-1) → Li_Mg–Li_Mg(-2)", "binding_eV": {"HSE06": -0.48}}, {"fermi_level": "the conduction band's bottom", "reaction": "Li_Mg(-1) + Li_Mg(-1) → Li_Mg–Li_Mg(-2)", "binding_eV": {"HSE06": -0.48}}], "between_neutral_defects_in_HSE06": {"binding_eV": {"HSE06": 0.39}, "with_their_carriers_in_the_crystal": []}, "further_apart_in_r2SCAN": {"charge": -2, "about": "Some pairings beyond nearest neighbours, on the nearest pair's kinds of site, each relaxed once at its spin, with no search. A negative energy means that it's bound more strongly.", "pairings": [{"sites_apart_Å": 4.21, "energy_above_the_nearest_pair_eV": {"r2SCAN": -0.09}}]}}, "stable_charges_in_HSE06": [0, -1, -2], "charge_transition_levels": [{"transition": "(0/-1)", "above_valence_band_eV": {"HSE06": 0.6, "PBE0": 0.97, "r2SCAN": 0.19, "r2SCAN_in_the_large_cell": 0.17}, "below_conduction_band_in_HSE06_eV": 5.95}, {"transition": "(-1/-2)", "above_valence_band_eV": {"HSE06": 1.03, "PBE0": 1.4, "r2SCAN": 0.59, "r2SCAN_in_the_large_cell": 0.55}, "below_conduction_band_in_HSE06_eV": 5.51}], "parts_alone": {"Li_Mg": {"stable_charges_in_HSE06": [1, 0, -1], "charge_transition_levels": [{"transition": "(+1/0)", "above_valence_band_eV": {"HSE06": 0.03, "PBE0": 0.39}, "below_conduction_band_in_HSE06_eV": 6.51}, {"transition": "(0/-1)", "above_valence_band_eV": {"HSE06": 0.38, "PBE0": 0.74}, "below_conduction_band_in_HSE06_eV": 6.16}]}}, "states": [{"method": "HSE06", "charge": 2, "stable_for_fermi_levels_eV": null, "net_spin_μB": 4, "structure": "One Li lies on a 6-fold site of Mg, with 6 O at 1.97 to 2.28 Å. One Li lies on a 6-fold site of Mg, with 6 O at 1.97 to 2.29 Å. Those two atoms are 3.14 Å apart. Its largest moments, in μB, are 0.70 on O, 0.69 on O, 0.56 on O, 0.50 on O, 0.48 on O and 0.40 on O.", "energy_eV": {"HSE06": 3447.395}, "of_which_Kumagai_Oba_correction_eV": 0.345}, {"method": "HSE06", "charge": 1, "stable_for_fermi_levels_eV": null, "net_spin_μB": 3, "structure": "One Li lies on a 6-fold site of Mg, with 6 O at 1.99 to 2.38 Å. One Li lies on a 6-fold site of Mg, with 6 O at 1.99 to 2.38 Å. Those two atoms are 3.48 Å apart. Its largest moments, in μB, are 0.74 on O and 0.74 on O.", "energy_eV": {"HSE06": 3447.072}, "of_which_Kumagai_Oba_correction_eV": -0.023}, {"method": "HSE06", "charge": 0, "stable_for_fermi_levels_eV": [0.0, 0.6], "net_spin_μB": 2, "structure": "One Li lies on a 6-fold site of Mg, with 6 O at 1.99 to 2.38 Å. One Li lies on a 6-fold site of Mg, with 6 O at 1.99 to 2.39 Å. Those two atoms are 3.49 Å apart. Its largest moments, in μB, are 0.73 on O and 0.73 on O.", "energy_eV": {"HSE06": 3447.003}, "of_which_Kumagai_Oba_correction_eV": 0, "nearest_atoms": ["Li 1.23 1.23 0.00", "Li -1.23 -1.23 0.00", "O -1.06 -3.22 0.00", "O -3.21 -1.06 0.00", "O 3.22 1.07 0.00", "O 1.07 3.22 0.00", "O -1.04 -1.04 2.10", "O 1.04 1.04 -2.11", "O 1.04 1.04 2.10", "O -1.04 -1.04 -2.10", "O -1.15 1.15 0.00", "O 1.15 -1.15 0.00", "Mg -3.15 -3.15 0.00", "Mg 3.15 3.16 0.00", "Mg -3.13 -1.05 2.08", "Mg -1.05 -3.14 2.08", "Mg 3.14 1.06 -2.08", "Mg -1.05 -3.14 -2.08", "Mg 3.14 1.06 2.08", "Mg 1.06 3.14 2.08", "Mg -3.13 -1.05 -2.08", "Mg 1.06 3.14 -2.08"], "next_state_found": {"method": "HSE06", "higher_by_eV": {"HSE06": 0.02}, "net_spin_μB": 2, "structure": "One Li lies on a 6-fold site of Mg, with 6 O at 1.96 to 2.35 Å. One Li lies on a 6-fold site of Mg, with 6 O at 2.02 to 2.33 Å. Those two atoms are 3.40 Å apart. Its largest moments, in μB, are 0.75 on O and 0.74 on O."}}, {"method": "HSE06", "charge": -1, "stable_for_fermi_levels_eV": [0.6, 1.03], "net_spin_μB": 1, "structure": "One Li lies on a 6-fold site of Mg, with 6 O at 2.02 to 2.33 Å. One Li lies on a 6-fold site of Mg, with 6 O at 2.01 to 2.34 Å. Those two atoms are 3.15 Å apart. Its largest moments, in μB, are 0.73 on O.", "energy_eV": {"HSE06": 3447.598}, "of_which_Kumagai_Oba_correction_eV": 0.318, "nearest_atoms": ["Li 1.11 1.12 0.00", "Li -1.11 -1.12 0.00", "O -1.14 -3.13 0.00", "O 3.13 1.14 0.00", "O 0.99 -0.99 0.00", "O 0.96 1.14 2.14", "O -1.14 -0.96 2.14", "O 0.96 1.14 -2.14", "O -1.14 -0.96 -2.14", "O 0.98 3.30 0.00", "O -3.30 -0.98 0.00", "O -1.22 1.22 0.00", "Mg 0.94 -3.05 0.00", "Mg 3.05 -0.94 0.00", "Mg -1.13 -3.04 2.08", "Mg -1.13 -3.04 -2.08", "Mg 3.04 1.13 -2.08", "Mg 3.05 1.13 2.07", "Mg -3.21 -3.05 0.00", "Mg 3.05 3.22 0.00", "Mg 0.93 -0.93 -2.04", "Mg 0.93 -0.93 2.04"], "next_state_found": {"method": "HSE06", "higher_by_eV": {"HSE06": 0.05}, "net_spin_μB": 1, "structure": "One Li lies on a 6-fold site of Mg, with 6 O at 2.09 to 2.19 Å. One Li lies on a 6-fold site of Mg, with 6 O at 2.09 to 2.19 Å. Those two atoms are 3.18 Å apart. Its largest moments, in μB, are 0.43 on O and 0.42 on O."}}, {"method": "HSE06", "charge": -2, "stable_for_fermi_levels_eV": [1.03, 6.54], "net_spin_μB": 0, "structure": "One Li lies on a 6-fold site of Mg, with 6 O at 2.09 to 2.24 Å. One Li lies on a 6-fold site of Mg, with 6 O at 2.09 to 2.24 Å. Those two atoms are 2.80 Å apart.", "energy_eV": {"HSE06": 3448.627}, "of_which_Kumagai_Oba_correction_eV": 0.993, "nearest_atoms": ["Li 0.99 0.99 0.00", "Li -0.99 -0.99 0.00", "O 1.10 -1.10 0.00", "O -1.10 1.11 0.00", "O -1.05 -1.05 -2.16", "O 1.05 1.06 2.16", "O 1.05 1.06 -2.16", "O -1.05 -1.05 2.16", "O -1.05 -3.22 0.00", "O -3.22 -1.05 0.00", "O 3.23 1.06 0.00", "O 1.06 3.23 0.00", "Mg -1.02 1.02 2.03", "Mg 1.02 -1.01 2.03", "Mg 1.02 -1.01 -2.03", "Mg -1.02 1.02 -2.03", "Mg 1.02 -3.12 0.00", "Mg -1.02 3.12 0.00", "Mg 3.12 -1.02 0.00", "Mg -3.12 1.02 0.00"]}], "search": {"charges_tried": [-4, -3, -2, -1, 0, 1, 2], "r2SCAN_relaxations_in_the_small_cell": 266, "r2SCAN_relaxations_in_the_main_cell": 28, "HSE06_relaxations": 26}, "host_crystal": {"lattice": "relaxed in r²SCAN", "primitive_cell_Å": ["2.1022 -2.1022 0.0000", "-2.1022 0.0000 -2.1022", "2.1022 2.1022 0.0000"], "atoms_Å": ["Mg 0.0000 0.0000 0.0000", "O 2.1022 0.0000 0.0000"], "static_permittivity_in_r2SCAN_xx_yy_zz": [9.8, 9.8, 9.8], "supercells": {"small": {"atoms": 78, "nearest_image_Å": 9.9}, "main": {"atoms": 160, "nearest_image_Å": 12.6, "matrix": [[1, 4, 5], [-1, -2, 3], [3, -2, -1]], "k_point": [0.23, -0.23, -0.25]}, "large": {"atoms": 350, "nearest_image_Å": 16}}}, "run_times": ["search of many r²SCAN relaxations, four at a time, in the small cell, 8 runs (78 atoms): 223 to 1,161 s each on 16 vCPUs (AMD EPYC, Intel Xeon).", "r²SCAN relaxation, in the main cell, 30 runs: 43 to 274 s each on 8 vCPUs (AMD EPYC, Intel Xeon).", "HSE06 band edges, in the primitive cell (2 atoms): 10 s on 32 vCPUs (AMD EPYC).", "r²SCAN band edges, in the primitive cell, 2 runs (2 atoms): 6 to 21 s each on 32 vCPUs (AMD EPYC).", "HSE06 relaxation, in the main cell, 27 runs: 5 to 36 s each on one H100.", "r²SCAN relaxation, in the large cell, 5 runs: 5 to 11 s each on one H100.", "PBE0 relaxation, in the main cell, 5 runs: 5 to 14 s each on one H100.", "PBE0 band edges, in the primitive cell (2 atoms): 7 s on 32 vCPUs (AMD EPYC)."]}